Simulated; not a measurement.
{"formula": "Rb2Mn(SO4)2·6H2O", "space_group": "P2_1/c", "property": "lattice thermal conductivity", "of": {"temperature_K": 600}, "method": {"name": "the phonons' Boltzmann equation with three-phonon, four-phonon and isotope scattering but none by spins, and wave-like tunnelling between branches, on forces from r²SCAN+U", "program": "The DFT code, phono3py 4.13 and FourPhonon 1.3, with our own scripts for the force constants", "known_error": "In our tests near 300 K, some in PBEsol, crystals that were too anharmonic for this method or had imaginary modes came out at 0.3 to 4 times the measured value."}, "notes": ["The forces are those of the ferromagnetic state that was calculated, at 0 K. Heat that the spins carry is left out, and so is their scattering of phonons. That scattering would lower the lattice's part, above all where the spins are disordered. In our test at 300 K, MnF₂, MnO and MnTe, and NiO and Fe₂O₃ with a U, came out at 0.7 to 1.4 times their measured conductivities, but Cr₂O₃ at 3.4 times.", "Wavevectors q are in the reciprocal axes of the conventional cell.", "The remaining notes are on the crystal's structure and ground state.", "In our tests on oxides of divalent Mn or Ni, the gap in r²SCAN with a U was mostly too narrow, by up to 1.8 eV.", "r²SCAN+U can choose the wrong magnetic order, or give one to a crystal that really has none."], "caution": "Some of these results are doubtful; see the notes after them.", "structure": {"cell": {"a": 6.265, "b": 12.537, "c": 9.226, "beta": 105.67}, "sites": [["Rb", "4e", 0.3472, 0.1507, 0.6337], ["Mn", "2a", 0, 0, 0], ["H", "4e", 0.0168, 0.6913, 0.6542], ["H", "4e", 0.0781, 0.6024, 0.7788], ["H", "4e", 0.0921, 0.1285, 0.2515], ["H", "4e", 0.3227, 0.0961, 0.2233], ["H", "4e", 0.3316, 0.6478, 0.5242], ["H", "4e", 0.349, 0.5649, 0.4015], ["S", "4e", 0.272, 0.6363, 0.0948], ["O", "4e", 0.0172, 0.1177, 0.823], ["O", "4e", 0.0594, 0.6745, 0.1192], ["O", "4e", 0.1683, 0.1157, 0.1735], ["O", "4e", 0.2298, 0.572, 0.9559], ["O", "4e", 0.3086, 0.572, 0.4966], ["O", "4e", 0.3918, 0.5689, 0.224], ["O", "4e", 0.4148, 0.7291, 0.0852]], "relaxed_in": "r²SCAN+U (U = 1.7 eV on Mn)", "starting_structure": "a measured one from the Crystallography Open Database"}, "values": {"conductivity_W_per_m_K": null}, "ground_state": {"method": "r²SCAN+U", "program": "dft", "energy_above_hull_meV_per_atom": 0, "magnetic_order": "ferromagnetic", "kind_of_order_is_decided_in_this_method": false}, "notes_on_the_results": {"notes": ["The conductivity isn't settled, since at 600 K the calculated widths of its phonons are on average 46.9% of their frequencies, counting none as over 100%, and we trust this perturbation theory only up to 8%. Without four-phonon scattering, whose calculated rates are unsure once they are so high, the mean width would be 10.4%. The fitted force constants give no imaginary phonon.", "The solution itself came to 1.93 W/(m K), as a mean over directions. That and the figures below may be far off, and count as no values. In our tests, crystals that were too anharmonic mostly came out at 0.4 to 0.9 times their measured conductivities, but CuI at 4 times. The force constants were fitted to the forces in 70 randomly displaced supercells, with Born charges found by perturbation theory with PBEsol+U, on the crystal as relaxed in that, with a U of 3.9 eV on Mn.", "By direction, the solution came to 1.71 W/(m K) along a, 1.93 along b and 2.22 along c, and its principal values are 1.64, 1.93 and 2.23. The lowest lies 4° from the normal to b and c.", "The heat capacity is 2.67 MJ/(m³ K). In displacements as large as classical thermal motion's, the cubic forces are 24% of the harmonic ones. The strongest bonds set that figure, which says little of a loosely held atom. Over all the modes, most of which carry little heat, the phonons' widths are on average 46.9% of their frequencies, and would be 10.4% without four-phonon scattering. Four-phonon collisions make 52% of the scattering of those that carry the heat.", "Half of the heat is carried by phonons below 36 cm⁻¹, and nine tenths below 213, in a spectrum that reaches 3513 and whose widest gap runs from 1678 to 3303. Half is carried by free paths of over 1.2 nm, in modes that hold 0.39% of the heat capacity. Half is carried by phonons that are faster than 1.5 km/s, and half by those that live longer than 0.70 ps. These medians follow whichever modes still carry the heat, so more scattering can raise them.", "By frequency, in steps of 50 cm⁻¹ from zero, the shares of the heat are 70, 10, 4, 5, 2, 1, 1 and 1%, with 5% above 400. By branch, counted from the lowest at each wavevector, the first 6 carry 20, 16, 13, 6, 14 and 1%, and the other 180 together 30%.", "These are the 8 modes with the largest shares of the heat on this mesh of 75 wavevectors, each with its number of equivalent wavevectors, its frequency, speed and lifetime, and their joint share: branch 3 at q = (0, 0, 1/5), ×2, 28 cm⁻¹, 3.2 km/s, 2.3 ps, 9.0%; branch 5 at q = (0, 1/3, 0), ×2, 36 cm⁻¹, 3.3 km/s, 1.4 ps, 8.1%; branch 2 at q = (0, 1/3, 0), ×2, 16 cm⁻¹, 1.8 km/s, 3.0 ps, 5.0%; branch 5 at q = (0, 1/3, 1/5), ×4, 40 cm⁻¹, 2.5 km/s, 0.79 ps, 4.2%; branch 1 at q = (0, 0, 1/5), ×2, 13 cm⁻¹, 1.6 km/s, 4.2 ps, 3.9%; branch 4 at q = (1/5, 0, 0), ×2, 40 cm⁻¹, 3.0 km/s, 0.64 ps, 3.5%; branch 2 at q = (0, 1/3, 1/5), ×4, 25 cm⁻¹, 1.9 km/s, 0.93 ps, 2.8%; branch 2 at q = (1/5, 1/3, 0), ×4, 28 cm⁻¹, 1.8 km/s, 0.82 ps, 2.5%. The modes nearest Γ also stand for the longer waves that the mesh misses, so their shares, and those of the lowest frequencies, depend on the mesh. The four-phonon rates are sampled at random, so the lifetime and share of a mode that is scattered mostly that way can be far off.", "It would be 6% higher without four-phonon scattering, the same with one isotope of each element, and the same by relaxation times. Tunnelling between modes gives 97% of it, or 1.9 W/(m K), which is left out of the shares of the heat above. In grains of 100 nm, whose walls scatter every phonon, it is 1.93 W/(m K), or 100% as much. That includes 1.9 W/(m K) of tunnelling, which was calculated again with the walls' scattering added to the modes' widths. Of the heat in those grains, tunnelling aside, half is carried below 36 cm⁻¹ and nine tenths below 218, and the lowest three branches carry 49%. With tunnelling, the conductivity within such a grain is 1.71 W/(m K) along a, 1.93 along b and 2.22 along c. Tunnelling isn't calculated again for the mean values without four-phonon scattering and with one isotope of each element, but is held at 1.9 W/(m K).", "By the fitted force constants, the lowest optical mode at Γ is 36 cm⁻¹, moving the atoms mostly along a, with 45% of its kinetic energy on O, 27% on Rb, 13% on Mn and 13% on S; and the lowest mode of the waves that double the cell, at q = (0, 1/2, 0), is 20 cm⁻¹, moving the atoms mostly along a, with 42% of its kinetic energy on O, 34% on Rb, 12% on S and 11% on Mn. Under 40 cm⁻¹ the fit can be off by tens of cm⁻¹, and can hide a weak instability. A mode can be low because its atoms are heavy, so these shares needn't show which atom is held most loosely.", "At 600 K its phonons are strongly damped. Heat then also shifts their frequencies, which is left out, and can change the value by a third or more. The widths and the four-phonon share may be too high, and the conductivity too low, since the crystal has stiff bonds, with phonons up to 3513 cm⁻¹, and where such bonds swing, as in a molecular ion, this method can overstate four-phonon scattering. Hydrogen's zero-point motion is large, and its effect on the force constants is left out. In our test, r²SCAN gave LiH 1.5 times its measured conductivity, and NaH 3 times a pressed pellet's.", "A separate calculation of its harmonic spectrum, by frozen waves, found no imaginary mode at its own wavevectors.", "The remaining notes are on the crystal's structure and ground state.", "The magnetic order is undecided, since the lowest states are too close to rank with confidence.", "The gap depends on the order: in r²SCAN+U and on the same k-points, another state, with opposed spins and no net moment, has a gap that is 0.07 eV wider."]}, "run_times": {"this_property": ["Drawing of randomly displaced supercells: 10 s on 4 vCPUs (AMD EPYC).", "r²SCAN+U single point, 74 runs (spin-polarised): from 13 s (186 atoms, 1 k-point) to 2.6 min (310 atoms, 4 k-points) on 16 vCPUs, summing to 51 min.", "PBEsol+U single point, 2 runs (62 atoms, spin-polarised): 8 s (12 k-points) and 21 s (63 k-points) on 16 vCPUs (AMD EPYC).", "PBEsol+U relaxation (62 atoms, 12 k-points, spin-polarised, 6 steps): 26 s on 16 vCPUs (AMD EPYC).", "PBEsol+U single point with band energies, 2 runs (62 atoms, 63 k-points, spin-polarised): 39 s (bands at 20 k-points) and 73 s (bands at 70 k-points) on 16 vCPUs (AMD EPYC).", "PBEsol+U DFPT permittivity and Born charges with their ground state (62 atoms, 12 k-points, further k-points of its own for the field's response, spin-polarised): 2.2 min on 16 vCPUs (Intel Xeon).", "phono3py and FourPhonon, phonon Boltzmann transport with three-phonon scattering and randomly sampled four-phonon processes, after a fit of force constants to given forces (62 atoms, 75 three-phonon q-points): 28 min on 32 vCPUs (AMD EPYC).", "Together these used 30 vCPU-hours."]}}